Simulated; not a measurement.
{"formula": "ZrTi4Ni", "space_group": "P4/mmm", "property": "electric field gradients and quadrupole couplings", "method": {"name": "r²SCAN", "program": "our DFT code", "known_error": "In our tests on 74 crystals, 83 quadrupole couplings of various elements lay typically 10% from the measured ones, and within 25% four times in five, though small ones can be far off."}, "notes": ["The gradients are for atoms at rest. Vzz is the tensor's principal value of largest size. A coupling is the size of eQVzz/h, for the isotope's tabulated quadrupole moment Q (Stone, IAEA, INDC(NDS)-0833, 2021). A site's number counts its element's sites in the structure's order.", "The gradient at Ni is less sure than the known error says. In our repeats of gradients over 0.3 × 10²¹ V/m² that passed our other checks, our DFT code's and VASP's sizes differed by over a quarter at 17 of 48 sites of Ni and 12 of 44 of Ir, against 4% of all others."], "caution": "Some of these results are doubtful; see the notes after them.", "values": {"sites": {"Zr": {"Vzz_1e21_V_per_m2": -7.07, "asymmetry": 0.0, "isotope": "91Zr", "quadrupole_coupling_size_MHz": 30.1, "highest_NQR_line_MHz": 9.03}, "Ti1": {"Vzz_1e21_V_per_m2": 1.07, "asymmetry": 0.0, "Vzz_axis": "along c", "isotope": "49Ti", "quadrupole_coupling_size_MHz": 6.39, "highest_NQR_line_MHz": 1.37}, "Ti2": {"Vzz_1e21_V_per_m2": 0.48, "asymmetry": 0.0, "Vzz_axis": "along c", "isotope": "49Ti", "quadrupole_coupling_size_MHz": 2.89, "highest_NQR_line_MHz": 0.619}, "Ni": {"Vzz_1e21_V_per_m2": -2.78, "asymmetry": 0.0, "isotope": "61Ni", "quadrupole_coupling_size_MHz": 10.9, "highest_NQR_line_MHz": 5.45}}}, "structure": {"cell": {"a": 2.975, "c": 11.443}, "sites": [["Zr", "1a", 0, 0, 0], ["Ti", "2g", 0, 0, 0.3658], ["Ti", "2h", 0.5, 0.5, 0.2032], ["Ni", "1d", 0.5, 0.5, 0.5]], "relaxed_in": "r²SCAN", "starting_structure": "a calculated one from the Alexandria database"}, "ground_state": {"method": "r²SCAN", "program": "our DFT code", "energy_above_hull_meV_per_atom": 63, "magnetic_order": "none"}, "notes_on_the_results": {"notes": ["At Zr and Ni, a coarser mesh of k-points may change the gradient by up to a quarter, or by 0.04 × 10²¹ V/m² where it is small."]}, "run_times": {"this_property": ["Our DFT code, r²SCAN single point with electric field gradients (6 atoms, 3,920 k-points): 13 s on 16 vCPUs (AMD EPYC).", "Our DFT code, r²SCAN single point with electric field gradients (6 atoms, 1,800 k-points): 25 s on 4 vCPUs (AMD EPYC).", "Together these used 5.1 vCPU-minutes."]}}